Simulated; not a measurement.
{"formula": "Y4BCl6", "space_group": "Pbam", "property": "band gap", "method": {"name": "HSE06, without phonons or spin–orbit coupling", "program": "dft", "known_error": "In our tests HSE06 closed several narrow gaps, of up to 0.3 eV, and an optical one of 0.75 eV. A zero can also be false where the real crystal has a lower symmetry."}, "notes": ["The calculation keeps the crystal's symmetry, so it could miss a gap that needs orbitals or charges to order, or atoms to pair."], "structure": {"cell": {"a": 12.346, "b": 12.995, "c": 3.844}, "sites": [["Y", "4g", 0.1213, 0.1557, 0], ["Y", "4h", 0.1131, 0.9204, 0.5], ["B", "2a", 0, 0, 0], ["Cl", "4g", 0.2464, 0.8299, 0], ["Cl", "4h", 0.0083, 0.2594, 0.5], ["Cl", "4h", 0.2412, 0.5833, 0.5]], "relaxed_in": "r²SCAN+rVV10", "starting_structure": "a guess, made by putting other elements into another crystal's structure, and relaxing or resizing it with learned potentials"}, "values": {"band_gap_eV": 0.0}, "ground_state": {"method": "r²SCAN+rVV10", "program": "dft", "energy_above_hull_meV_per_atom": 0, "band_gap_eV": 0.0, "magnetic_order": "none"}, "run_times": {"this_property": ["HSE06 single point with band energies (22 atoms, 24 k-points, bands at 9 k-points): 55 s on 32 vCPUs (Intel Xeon)."]}}